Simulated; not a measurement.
{"material": "AlN with Ca on 12.5% of the cation sites and Hf on 12.5% of the cation sites, stress-free", "series": ["AlN with 6 X on cation sites and 6 Hf on cation sites, in a cell of 48 formula units, stress-free: the element X changes", "AlN with 6 Ca on cation sites and 6 X on cation sites, in a cell of 48 formula units, stress-free: the element X changes", "AlN with n Ca on cation sites and n Hf on cation sites, in a cell of 48 formula units, stress-free: the number n changes"], "method": "Plane-wave PAW DFT in our DFT code, with static nuclei, in a neutral periodic cell of 48 formula units, Al36Ca6Hf6N48. Structures were searched with the learned potential PET-MAD, which also proposed the steps, and relaxed on r²SCAN+rVV10's forces at the k-point (¼, ¼, ¼). Values in r²SCAN, PBEsol and LDA are each relaxed again in that functional, on its own lattice, and HSE06's are single points on the r²SCAN+rVV10 structures. Energies, gaps and charges are taken on four k-points that include Γ, after a search for lower electronic states, which also tries spin in the main method, and in the others if the gap is narrow. A gap is between the last filled and the first empty level there, a defect's included. The smooth cutoff is centred at 570 eV, or 510 eV in HSE06. The cell's size and c/a are free, and it keeps its hexagonal shape. The cations are in one fixed quasi-random arrangement. Coordinations are Hoppe's effective ones, with their weighted bond lengths. The dopants' and vacancies' sites aren't searched again in the reversed state, so it can differ in energy. Uniform reversal is a climbing elastic band on which the columns of atoms along c are held in step. The atoms are otherwise free. A barrier is its top over the starting state. That top wasn't tested for a second unstable direction, so a lower way may lie beside it. The polarisation is half the charge that a reversal moves along c, by Berry phases. Those phases, and the images' and the reversed state's energies, are at (¼, ¼, ¼). The steepest slope is the field along c at which the band's own path would run downhill throughout. Nothing is relaxed in a field, so it only estimates the intrinsic coercive field. Real films switch by nuclei and moving walls, at lower fields. The free path holds no atoms, and its barrier depends on the cell's size. It was searched with PET-MAD, on which its way between the saddles rests. The other methods have only the saddle that is highest in the main one.", "known_errors": ["The checks against measurements give mean differences, for r²SCAN+rVV10 unless another method is named. Our marks were set beforehand. A value's is in brackets, and changes between compositions or stresses have to be within 50% of their size, with 80% going the right way.", "The polarisation, against the remanent one of AlScN, AlBN, AlYN, AlGdN, GaScN and ZnMgO films: 7% off on 15 values (mark 10%); the changes are 37% off; 6 of 6 go the right way. This met our marks.", "The steepest slope of a uniform reversal's energy against its polarisation, in stress-free cells, against alloy films' coercive fields: 4.0 times as large on 9 values (mark 50%). This missed our marks. In clamped AlScN it's 6 times. Films switch by nuclei and moving walls.", "That slope's relative changes, against those of coercive fields: the changes are 39% off; 12 of 14 go the right way. This met our marks.", "Barriers have no measured values. Other dopants weren't checked, nor the effects of vacancies.", "VASP's r²SCAN+rVV10 differs by 1% on 6 barriers (of 228 meV per formula unit on average).", "In undoped crystals, on 24 barriers (of 409 meV per formula unit on average), the differences from the RPA are 3% for r²SCAN+rVV10, 4% for r²SCAN, 8% for PBEsol, 4% for LDA and 2% for HSE06.", "The free path is searched twice, the second time harder, and the lower sound one is kept. ", "Our DFT code warns that the Berry phases' mesh is coarse, but 2×2×4 k-points changed 7 polarisations by 0.2% at most.", "Another quasi-random arrangement of the dopants changed 12 uniform barriers by 4% on average, and 19 meV per formula unit at most."], "starting_state": {"r²SCAN+rVV10": {"a_A": 3.257, "c_A": 5.075, "c_over_a": 1.558, "mean_u": 0.3896, "least_and_most_buckling_of_a_column_A": [0.21, 0.72], "volume_per_cation_site_A3": 23.31, "by_element": {"Al": {"coordination": 3.9, "bond_A": 1.905, "bader_charge_e": 2.49}, "Hf": {"coordination": 4.0, "bond_A": 2.05, "bader_charge_e": 2.31}, "Ca": {"coordination": 4.0, "bond_A": 2.263, "bader_charge_e": 1.43}, "N": {"coordination": 3.6, "bond_A": 1.93, "bader_charge_e": -2.33}}}, "gap_eV": {"r²SCAN+rVV10": 2.11, "HSE06": 2.91}}, "uniform_reversal": {"by the layered hexagonal structure": {"motion": "Each buckled layer flattens, and buckles the other way.", "barrier_meV_per_formula_unit": {"r²SCAN+rVV10": 166.0, "r²SCAN": 176.6, "PBEsol": 128.8, "LDA": 123.7, "HSE06": 164.9}, "polarisation_uC_per_cm2": {"r²SCAN+rVV10": 116.2, "r²SCAN": 116.3, "PBEsol": 115.1, "LDA": 116.3}, "steepest_slope_as_a_field_there_and_back_MV_per_cm": {"r²SCAN+rVV10": [20.9, 19.2], "r²SCAN": [22.0, 20.2], "PBEsol": [16.9, 15.5], "LDA": [16.8, 15.4]}, "reversed_state's_energy_meV_per_formula_unit": {"r²SCAN+rVV10": -10.3, "r²SCAN": -9.4, "PBEsol": -9.5, "LDA": -10.3}, "r²SCAN+rVV10": {"anions'_mean_travel_against_the_cations_A": 1.118, "effective_charge_of_an_anion_over_that_travel_e": -3.02, "images": {"charge_switched_uC_per_cm2": [0.0, 7.1, 16.9, 30.6, 49.5, 74.7, 102.2, 145.3, 176.9, 199.1, 214.5, 225.0, 232.4], "energy_meV_per_formula_unit": [0.0, 9.7, 37.2, 78.3, 123.1, 156.4, 165.8, 152.3, 115.3, 67.7, 25.6, -1.0, -10.3], "largest_force_left_eV_per_A": 0.05}}, "top": {"r²SCAN+rVV10": {"a_A": 3.421, "c_A": 4.366, "c_over_a": 1.276, "mean_u": 0.4875, "least_and_most_buckling_of_a_column_A": [0.01, 0.07], "volume_per_cation_site_A3": 22.12, "by_element": {"Al": {"coordination": 4.2, "bond_A": 1.959, "bader_charge_e": 2.51}, "Hf": {"coordination": 4.7, "bond_A": 2.092, "bader_charge_e": 2.35}, "Ca": {"coordination": 4.8, "bond_A": 2.25, "bader_charge_e": 1.4}, "N": {"coordination": 4.1, "bond_A": 1.991, "bader_charge_e": -2.35}}}, "gap_eV": {"r²SCAN+rVV10": 1.79, "HSE06": 2.62}}}}, "lowest_free_path_found": {"search": "PET-MAD relaxed 10 paths, towards 1 reversed state. The one that was kept, by its r²SCAN+rVV10 top, began as the route by the layered hexagonal structure, taken by single columns. It has 16 high summits in PET-MAD, of which r²SCAN+rVV10 refined 1.", "barrier_meV_per_formula_unit": {"r²SCAN+rVV10": 61.4, "r²SCAN": 59.3, "PBEsol": 57.5, "LDA": 59.5, "HSE06": 58.5}, "r²SCAN+rVV10": {"barrier_eV_per_cell": 2.95, "barrier_over_the_lowest_uniform_one": 0.37, "columns_at_the_top": {"under a fifth of the way": 12, "on their way": 2, "over four fifths of the way": 10}}, "top": {"r²SCAN+rVV10": {"a_A": 3.27, "c_A": 5.096, "c_over_a": 1.558, "mean_u": 0.4844, "least_and_most_buckling_of_a_column_A": [-0.68, 0.67], "volume_per_cation_site_A3": 23.59, "by_element": {"Al": {"coordination": 3.9, "bond_A": 1.905, "bader_charge_e": 2.49}, "Hf": {"coordination": 4.0, "bond_A": 2.045, "bader_charge_e": 2.32}, "Ca": {"coordination": 4.1, "bond_A": 2.277, "bader_charge_e": 1.43}, "N": {"coordination": 3.6, "bond_A": 1.93, "bader_charge_e": -2.34}}}, "gap_eV": {"r²SCAN+rVV10": 2.58, "HSE06": 3.35}}}, "changes": {"from": "AlN, stress-free", "the barrier to uniform reversal by the layered hexagonal structure, in meV per formula unit": {"r²SCAN+rVV10": -60.2, "r²SCAN": -58.2, "PBEsol": -65.7, "LDA": -70.4, "HSE06": -58.7, "methods_agree_on_the_sign": "yes"}, "the barrier on the lowest free path found, in meV per formula unit": {"r²SCAN+rVV10": -33.6, "r²SCAN": -32.1, "PBEsol": -35.0, "LDA": -36.5, "HSE06": -33.5, "methods_agree_on_the_sign": "yes"}, "the polarisation that reverses by the layered hexagonal structure, in μC/cm²": {"r²SCAN+rVV10": -18.8, "r²SCAN": -18.4, "PBEsol": -18.7, "LDA": -19.7, "methods_agree_on_the_sign": "yes"}}, "r²SCAN+rVV10_structure_at_the_top_by_the_layered_hexagonal_structure": {"cell_A": [[10.263, 0.0, 0.0], [0.0, 11.851, 0.0], [0.0, 0.0, 8.732]], "fractional_positions": {"Al": "0.9964 0.0032 0.9754; 0.1515 0.2544 0.9800; 0.9964 0.1629 0.2284; 0.1573 0.4144 0.2137; 0.9959 0.0008 0.4752; 0.1521 0.2559 0.4708; 0.9935 0.1667 0.7217; 0.1493 0.4147 0.7363; 0.9961 0.5024 0.9690; 0.9975 0.6682 0.2356; 0.1622 0.9244 0.2382; 0.9941 0.5013 0.4825; 0.1514 0.7532 0.4825; 0.9889 0.6639 0.7160; 0.1583 0.9158 0.7127; 0.3240 0.1760 0.2289; 0.5042 0.4144 0.2300; 0.5051 0.2510 0.4779; 0.3275 0.4956 0.9708; 0.5100 0.7424 0.9611; 0.5054 0.9176 0.2231; 0.5181 0.7514 0.4923; 0.5091 0.9091 0.7323; 0.8382 0.2477 0.9649; 0.6713 0.1622 0.2384; 0.6743 0.9938 0.4749; 0.8336 0.2449 0.4852; 0.6718 0.1616 0.7151; 0.8408 0.4130 0.7266; 0.6754 0.5023 0.9599; 0.8380 0.7529 0.9670; 0.8408 0.9206 0.2292; 0.6771 0.5005 0.4922; 0.8381 0.7555 0.4831; 0.6851 0.6687 0.7259; 0.8402 0.9182 0.7217", "Hf": "0.1514 0.7541 0.9661; 0.5040 0.2563 0.9771; 0.3324 0.6670 0.2240; 0.3224 0.4879 0.4806; 0.8366 0.4099 0.2232; 0.6749 0.6686 0.2237", "Ca": "0.3337 0.0015 0.9729; 0.3430 0.0033 0.4770; 0.3178 0.1633 0.7213; 0.5079 0.4212 0.7237; 0.3330 0.6789 0.7214; 0.6762 0.9990 0.9753", "N": "0.9989 0.0041 0.2225; 0.1474 0.2546 0.2176; 0.9951 0.1649 0.4684; 0.1433 0.4159 0.4588; 0.0002 0.0058 0.7146; 0.1332 0.2630 0.7194; 0.9944 0.1655 0.9689; 0.1564 0.4218 0.9783; 0.0026 0.5083 0.2173; 0.1554 0.7528 0.2213; 0.9943 0.6625 0.4689; 0.1436 0.9083 0.4641; 0.9955 0.5024 0.7201; 0.1344 0.7562 0.7152; 0.9839 0.6587 0.9682; 0.1432 0.9176 0.9715; 0.3303 0.0029 0.2241; 0.5109 0.2508 0.2265; 0.3267 0.2049 0.4487; 0.5160 0.4201 0.4567; 0.3336 0.9564 0.7197; 0.5164 0.2376 0.7152; 0.3190 0.1953 0.9892; 0.5038 0.4323 0.9846; 0.3294 0.4876 0.2178; 0.5043 0.7508 0.2219; 0.3274 0.6673 0.4650; 0.5270 0.9019 0.4589; 0.3067 0.4880 0.7198; 0.5327 0.7495 0.7173; 0.3378 0.6606 0.9786; 0.5065 0.8918 0.9798; 0.6757 0.0007 0.2368; 0.8346 0.2397 0.2221; 0.6711 0.1662 0.4692; 0.8351 0.4144 0.4735; 0.6741 0.9982 0.7034; 0.8327 0.2503 0.7148; 0.6799 0.1832 0.9690; 0.8389 0.4135 0.9661; 0.6653 0.4956 0.2140; 0.8457 0.7576 0.2229; 0.6784 0.6620 0.4716; 0.8398 0.9145 0.4721; 0.6976 0.5111 0.7238; 0.8376 0.7528 0.7141; 0.6777 0.6645 0.9688; 0.8577 0.9046 0.9648"}}, "run_times": ["one route's r²SCAN+rVV10 relaxations and elastic bands in our DFT code, with starts and steps from PET-MAD (96 atoms): 1,809 s on 8 vCPUs (Intel Xeon).", "a search for paths with PET-MAD, and its r²SCAN+rVV10 saddles in our DFT code, 2 runs (96 atoms): 3,118 to 8,186 s each on 8 vCPUs (Intel Xeon).", "r²SCAN+rVV10 single points in our DFT code, with a search for lower electronic states and Bader charges (96 atoms): 1,023 s on 8 vCPUs (Intel Xeon).", "the phases, bands and saddle relaxed again in r²SCAN, in our DFT code, with steps from PET-MAD (96 atoms): 598 s on 8 vCPUs (Intel Xeon).", "r²SCAN single points in our DFT code, with a search for lower electronic states (96 atoms): 479 s on 8 vCPUs (Intel Xeon).", "the phases, bands and saddle relaxed again in PBEsol, in our DFT code, with steps from PET-MAD (96 atoms): 576 s on 8 vCPUs (Intel Xeon).", "PBEsol single points in our DFT code, with a search for lower electronic states (96 atoms): 171 s on 8 vCPUs (Intel Xeon).", "the phases, bands and saddle relaxed again in LDA, in our DFT code, with steps from PET-MAD (96 atoms): 553 s on 8 vCPUs (Intel Xeon).", "LDA single points in our DFT code, with a search for lower electronic states (96 atoms): 72 s on 8 vCPUs (AMD EPYC).", "HSE06 single points in our DFT code, with a search for lower electronic states (96 atoms): 1,389 s on 16 vCPUs (Intel Xeon).", "r²SCAN+rVV10 single points in our DFT code, with a search for lower electronic states and Berry phases (96 atoms): 559 s on 8 vCPUs (Intel Xeon).", "r²SCAN single points in our DFT code, with a search for lower electronic states and Berry phases (96 atoms): 668 s on 8 vCPUs (Intel Xeon).", "PBEsol single points in our DFT code, with a search for lower electronic states and Berry phases (96 atoms): 189 s on 8 vCPUs (Intel Xeon).", "LDA single points in our DFT code, with a search for lower electronic states and Berry phases (96 atoms): 126 s on 8 vCPUs (Intel Xeon)."]}